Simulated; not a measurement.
{"formula": "YSc2Ni9", "space_group": "R-3m", "property": "plasma frequency and Fermi velocity", "method": {"name": "r²SCAN", "program": "The DFT code and BoltzTraP2 26.3.1", "known_error": "In our tests on 28 metals, its plasma frequencies missed the measured ones by 13% in the median and were mostly too high, most of all in the magnets Fe and FeSn, at 1.7 and 2.6 times the measured."}, "notes": ["BoltzTraP2 interpolated the bands from 1030 irreducible k-points. The sums over the Fermi surface are at 300 K, without spin–orbit coupling. The plasma frequency is Drude's, unscreened. All electrons are taken to have one mean free path λ, which isn't calculated. Correlations that make electrons heavier are left out.", "These are the figures of the magnetic order that is given, and can change much with that order."], "caution": "The crystal's structure or ground state is in some doubt; see the notes after the results.", "values": {"plasma_frequency_eV": 2.8, "rms_fermi_velocity_1e5_m_per_s": 2.2, "resistivity_times_mean_free_path_1e-16_ohm_m2": 16.2, "lowest_plasma_frequency_eV": 2.37, "highest_plasma_frequency_eV": 2.99, "resistivity_times_mean_free_path_along_best_axis_1e-16_ohm_m2": 14.4, "resistivity_times_mean_free_path_along_worst_axis_1e-16_ohm_m2": 21.2, "spin_polarisation_of_current_percent": 8}, "structure": {"cell": {"a": 4.837, "c": 23.559}, "sites": [["Y", "3a", 0, 0, 0], ["Sc", "6c", 0, 0, 0.141], ["Ni", "3b", 0, 0, 0.5], ["Ni", "6c", 0, 0, 0.3336], ["Ni", "18h", 0.165, 0.835, 0.249]], "relaxed_in": "r²SCAN", "starting_structure": "a calculated one from the Alexandria database"}, "ground_state": {"method": "r²SCAN", "program": "dft", "energy_above_hull_meV_per_atom": 0, "magnetic_order": "ferromagnetic"}, "notes_on_the_results": {"notes": ["The plasma frequency is 2.99 eV in the ab plane and 2.37 along c, with a root mean square of 2.80.", "The resistivity times λ is 14.4 × 10⁻¹⁶ Ω m² in the ab plane and 21.2 along c, with a harmonic mean of 16.2.", "The mean plasma frequency is 2.06 eV for the majority spin and 1.89 eV for the minority spin, which add in squares. In these sums the two spins have 0.22 and 0.60 states per eV and atom, with root-mean-square velocities of 3.13 and 1.74 × 10⁵ m/s. With one relaxation time, the current's spin polarisation is 8%, in favour of the majority spin.", "The remaining notes are on the crystal's structure and ground state.", "DFT often gives a metal weak moments that the real one lacks, so this one's may not be real."]}, "run_times": {"this_property": ["r²SCAN single point with band energies, 9 runs (12 atoms, 500 k-points, spin-polarised): from 13 s (bands at 58 k-points) to 58 s (bands at 320 k-points) on 16 vCPUs (AMD EPYC), summing to 5.2 min.", "BoltzTraP2, band interpolation and Boltzmann transport, 4 runs (12 atoms, 18 bands): from 6 s (58 irreducible k-points) to 14 s (1,030 irreducible k-points) on 4 vCPUs (AMD EPYC), summing to 34 s.", "Together these used 86 vCPU-minutes."]}}